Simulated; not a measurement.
{"formula": "C4H4O2N2", "space_group": "P-1", "property": "spin–orbit splittings at the band edges", "method": {"name": "r²SCAN with spin–orbit coupling", "program": "dft", "known_error": "In our tests on 11 semiconductors with no atom heavier than tellurium, r²SCAN's split-off energies were typically 5% under the measured ones (in Carrier and Wei, arXiv:cond-mat/0403409), while its gaps are usually too narrow, and its spin splittings have had only one test against measurement (Sakano et al., arXiv:1205.3005)."}, "notes": ["The bands, and so the gap, were made self-consistent with spin–orbit coupling, with no atom moved.", "The crystal has an inversion, which with time reversal keeps every level twofold, so no band's spins are split.", "Coordinates of k are in the reciprocal axes of the conventional cell.", "The remaining notes are on the crystal's structure and ground state.", "In a crystal of molecules, the gap in r²SCAN+rVV10 was typically 35 to 45% narrower than by G₀W₀ in our tests."], "values": {"r²SCAN_gap_without_the_coupling_eV": 2.51, "r²SCAN_gap_with_the_coupling_eV": 2.51, "valence_top_at": "near k = (0.42, 0.04, 0.04)", "conduction_bottom_at": "zone-boundary point k = (0.5, 0.5, 0.5)", "valence_spin_splitting_meV": 0, "valence_spin_splitting_coefficient_α_eV_Å": 0, "conduction_spin_splitting_meV": 0, "conduction_spin_splitting_coefficient_α_eV_Å": 0}, "structure": {"cell": {"a": 5.61, "b": 5.75, "c": 7.016, "alpha": 82.26, "beta": 81.29, "gamma": 73.69}, "sites": [["C", "2i", 0.1032, 0.1553, 0.1499], ["C", "2i", 0.1396, 0.7495, 0.3068], ["C", "2i", 0.1552, 0.7885, 0.7764], ["C", "2i", 0.248, 0.9272, 0.1906], ["H", "2i", 0.1768, 0.2969, 0.0644], ["H", "2i", 0.1892, 0.2909, 0.5417], ["H", "2i", 0.4463, 0.8739, 0.1421], ["H", "2i", 0.4714, 0.5399, 0.7458], ["O", "2i", 0.2583, 0.5324, 0.354], ["O", "2i", 0.2955, 0.5648, 0.8187], ["N", "2i", 0.1075, 0.171, 0.6317], ["N", "2i", 0.2588, 0.9468, 0.6689]], "relaxed_in": "r²SCAN+rVV10", "starting_structure": "a measured one from the Crystallography Open Database"}, "ground_state": {"method": "r²SCAN+rVV10", "program": "dft", "energy_above_hull_meV_per_atom": 251, "magnetic_order": "none"}, "notes_on_the_results": {"notes": ["Without the coupling, neither edge is a threefold level that lies clear of the other bands, so no split-off energy is given.", "The remaining notes are on the crystal's structure and ground state.", "Its volume ends 7% smaller than in the measured structure from which it began. The calculation leaves out thermal and zero-point expansion.", "Another structure of this formula, a measured one (COD 2233232) in space group Pna2_1, made of separate C₄H₄O₂N₂ molecules whose atoms are bonded differently, lies 103 meV per atom below the crystal."]}, "run_times": {"this_property": ["r²SCAN single point (24 atoms, 48 k-points): 15 s on 4 vCPUs (Intel Xeon).", "r²SCAN single point (24 atoms, 210 k-points): 16 s on 16 vCPUs (Intel Xeon).", "r²SCAN single point with band energies, 3 runs (24 atoms, 48 k-points): from 4 s (bands at 15 k-points) to 13 s (bands at 75 k-points) on 16 vCPUs, summing to 22 s.", "r²SCAN+SOC single point with band energies (24 atoms, 48 k-points, with a search for the band edges over many further k-points): 8 s on 16 vCPUs (AMD EPYC).", "Together these used 13 vCPU-minutes."]}}